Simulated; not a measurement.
{"formula": "SrBi2", "space_group": "P2_1/m", "property": "optical response and colour of a metal", "method": {"name": "r²SCAN+rVV10", "program": "dft", "known_error": "In our tests on 21 metals, its reflectance near 633 nm missed the measured one by 4 percentage points in the median, but by 19 to 28 in copper, TiN and AuAl₂, and in an earlier test by 38 in VN."}, "notes": ["The spectrum is that of independent particles, without local fields or spin–orbit coupling. The free electrons' damping isn't calculated, but taken as 0.1 eV. The transitions between bands are smeared by 0.1 eV, and their lifetimes, which would smooth peaks and dips, are left out.", "A reflectance is a flat surface's at normal incidence, and the colour is that of its mirror reflection in daylight. They and ε are means over polarisations. The film is free-standing and has that mean ε, and the sunlight is AM1.5G. The sphere is far smaller than the wavelength, and a value for a range is a mean over photon energy. The dip is the lowest clear local minimum from 390 to 750 nm, and its place is only rough.", "The lowest plasmon is taken as the first energy at which ε₁ rises through zero with an ε₂ under 2, or under 5 if that zero is sharp. The strongest peak of energy loss can lie far higher. Over 8 eV ε₁ often grazes zero, so the plasmon can be many eV wide, and another zero could have counted. Its energy hasn't been tested against measurement."], "caution": "The crystal's structure or ground state is in some doubt; see the notes after the results.", "values": {"unscreened_plasma_energy_of_free_electrons_eV": 2.21, "least_unscreened_plasma_energy_over_polarisations_eV": 1.26, "polarisation_of_plasmon_and_onset": "in the direction in which the crystal conducts best", "lowest_plasmon_eV": 11.51, "interband_onset_eV": null, "reflectance_percent": {"450 nm": 56, "550 nm": 55, "633 nm": 56, "650 nm": 57}, "permittivity_at_633_nm": {"ε1": -1.6, "ε2": 22}, "dip_in_reflectance": {"wavelength_nm": 500, "reflectance_percent": 53}, "interband_ε2": {"0.5 eV": 35, "0.75 eV": 30, "1 eV": 27, "1.25 eV": 30, "1.5 eV": 29, "2 eV": 21, "3 eV": 10, "5 eV": 5.4}, "plasmonic_quality_−ε1/ε2_at_633_nm": 0.07, "colour_CIELAB": {"L*": 79, "a*": 2, "b*": 0, "C*": 2}, "sunlight_absorbed_by_an_opaque_piece_percent": 45, "daylight_through_a_10_nm_film_percent": 24, "width_of_hyperbolic_range_eV": 0.0, "absorption_of_a_small_sphere_in_water_um2_per_um3": {"400 to 700 nm": 16, "700 to 1350 nm": 3.9}, "mean_interband_ε2_from_800_to_2500_nm": 30}, "structure": {"cell": {"a": 4.953, "b": 4.569, "c": 9.23, "beta": 103.8}, "sites": [["Sr", "2e", 0.0879, 0.25, 0.2037], ["Bi", "2e", 0.4493, 0.25, 0.88], ["Bi", "2e", 0.7014, 0.25, 0.4804]], "relaxed_in": "r²SCAN+rVV10", "starting_structure": "a calculated one, made by putting other elements into a structure from the Materials Project or the Crystallography Open Database and relaxing it with the learned potential PET-OMat"}, "ground_state": {"method": "r²SCAN+rVV10", "program": "dft", "energy_above_hull_meV_per_atom": 0, "magnetic_order": "none"}, "notes_on_the_results": {"notes": ["The free electrons' plasma energy is 2.21 eV (2.8 along b, 2.2 at 7° from a and 1.3 nearly perpendicular to the ab plane). The plasmon is given for light polarised in the direction in which the crystal conducts best. That polarisation's ε₁ first rises through zero at 0.32 eV, but with an ε₂ of 76 that is too damped to count as a plasmon. The lowest zero that is sharp, or has little loss, is the plasmon at 11.51 eV.", "Up to 8 eV, the mean ε₂ of the transitions between bands has a local peak of 35 at 0.6 eV. For light polarised in the direction in which the crystal conducts best, the ε₂ of the transitions between bands is already over 1 at 0.3 eV, the lowest energy that is looked at, so no onset is given. A clear window, in which it stays under 1 just above the plasmon, is looked for only where the plasmon lies under 5 eV.", "At 633 nm, by axis, ε is −10 + 26i along b, −0.72 + 21i at 29° from a and 5.8 + 19i at 43° from c. Depending on the polarisation, the reflectance runs from 49 to 66%, a contrast of 17 points.", "The absorption of a small sphere of it in water has no strong, clear peak between 0.5 and 5 eV, but rises to 98 μm² per μm³ by 5 eV. The sphere's plasmon needs ε₁ near −3.5 and a small ε₂.", "From 1.42 eV to 3.30 eV, ε₁ is negative for one polarisation and positive for another, and that is the widest of several such stretches. But to count as hyperbolic it has to be larger in size than ε₂ in both, and no such range is 0.05 eV wide. Within that stretch it comes nearest at 1.98 eV, where ε is −10 + 26i along b and 5.8 + 19i at 43° from c.", "The remaining notes are on the crystal's structure and ground state.", "Only estimates put some other structures of this formula higher, so one may still be lower. They rest partly on a stored DFT result in the DFT code's r²SCAN, shifted by a fit to the scale of the DFT code's r²SCAN+rVV10, and partly on a structure that a learned potential relaxed, and DFT didn't.", "Spin–orbit coupling takes the ground state's density of states at the Fermi level from 0.23 to 0.32 per eV per atom."]}, "run_times": {"this_property": ["r²SCAN+rVV10 single point with independent-particle optics (6 atoms, 320 k-points, 107 bands, k·p interpolation between the k-points): 2.5 min on 4 vCPUs (AMD EPYC)."]}}